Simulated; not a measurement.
{"formula": "KAlAs2O7", "space_group": "P-1", "property": "lattice thermal conductivity", "of": {"temperature_K": 600}, "method": {"name": "the phonons' Boltzmann equation with three-phonon, four-phonon and isotope scattering, and wave-like tunnelling between branches, on forces from r²SCAN", "program": "The DFT code, phono3py 4.13 and FourPhonon 1.3, with our own scripts for the force constants", "known_error": "In our test of r²SCAN near 300 K on 7 crystals with such strongly damped phonons, it was typically a factor of 1.4 from the measured value, and mostly too low."}, "notes": ["The conductivity is a mean over directions, for the perfect lattice as it is at 0 K, whether or not that survives to this temperature.", "The force constants were fitted to the forces in 142 randomly displaced supercells, with Born charges found by perturbation theory with r²SCAN.", "The strongest bonds set the cubic forces' share, which says little of a loosely held atom.", "The carriers' medians are weighted by the heat that each mode carries, and that of the free path needn't be the product of the other two. These medians follow whichever modes still carry the heat, so more scattering can raise them.", "Branches are counted from the lowest at each wavevector.", "The phonons' mesh has 343 wavevectors, and a listed mode's share of the heat is that of all its equivalent wavevectors together. The modes nearest Γ also stand for the longer waves that the mesh misses, so their shares, and those of the lowest frequencies, depend on the mesh. The four-phonon rates are sampled at random, so the lifetime and share of a mode that is scattered mostly that way can be far off.", "Tunnelling between branches is in the conductivity, and is left out of the shares of the heat and of the medians.", "An element's sites are numbered in the order in which the structure lists them.", "Wavevectors q are in the reciprocal axes of the conventional cell.", "The remaining notes are on the crystal's structure and ground state.", "The gap in r²SCAN is typically 20 to 30% too narrow, by our tests."], "caution": "Some of these results are doubtful; see the notes after them.", "structure": {"cell": {"a": 6.21, "b": 6.3, "c": 8.142, "alpha": 96.43, "beta": 104.74, "gamma": 102.87}, "sites": [["K", "1a", 0, 0, 0], ["K", "1b", 0, 0, 0.5], ["Al", "2i", 0.3763, 0.692, 0.2259], ["As", "2i", 0.173, 0.4678, 0.8109], ["As", "2i", 0.4872, 0.2459, 0.3357], ["O", "2i", 0.0955, 0.6909, 0.2775], ["O", "2i", 0.2153, 0.6503, 0.9865], ["O", "2i", 0.2235, 0.6282, 0.6512], ["O", "2i", 0.3191, 0.3825, 0.2198], ["O", "2i", 0.3371, 0.2898, 0.8212], ["O", "2i", 0.4216, 0.9947, 0.2203], ["O", "2i", 0.4564, 0.2468, 0.5328]], "relaxed_in": "r²SCAN", "starting_structure": "a measured one from the Crystallography Open Database"}, "values": {"conductivity_W_per_m_K": 1.4, "conductivity_by_axis_W_per_m_K": {"a": 1.4, "b": 1.6, "c": 1.4}, "principal_conductivities_W_per_m_K": [1.3, 1.4, 1.6], "isotopically_pure_conductivity_W_per_m_K": 1.4, "conductivity_in_100_nm_grains_W_per_m_K": 1.4, "conductivity_by_axis_within_one_100_nm_grain_W_per_m_K": {"a": 1.4, "b": 1.5, "c": 1.3}, "frequency_below_which_heat_is_carried_in_100_nm_grains_cm-1": {"50%": 118, "90%": 449}, "percent_of_heat_by_the_lowest_three_branches_in_100_nm_grains": 26, "lattice_thermal_diffusivity_mm2_per_s": 0.52, "isochoric_heat_capacity_MJ_per_m3_K": 2.77, "heat_carriers": {"median_free_path_nm": 1.1, "median_speed_km_per_s": 2.1, "median_lifetime_ps": 0.67, "percent_of_heat_capacity_that_carries_half_the_heat": 4.3}, "frequency_below_which_heat_is_carried_cm-1": {"50%": 105, "90%": 438}, "percent_of_heat_by_frequency_cm-1": {"0 to 100": 49, "100 to 200": 18, "200 to 300": 12, "300 to 400": 9, "400 to 500": 5, "500 to 600": 3, "over 600": 4}, "percent_of_heat_by_branch": {"1": 6, "2": 14, "3": 8, "4": 16, "5": 5, "6": 2, "7 to 66": 50}, "modes_that_carry_the_most_heat": [{"branch": 4, "at": "q = (0, 1/7, 0)", "equivalent_wavevectors": 2, "frequency_cm-1": 52, "speed_km_per_s": 6.5, "lifetime_ps": 4.1, "percent_of_heat": 3.7}, {"branch": 4, "at": "q = (1/7, 0, 0)", "equivalent_wavevectors": 2, "frequency_cm-1": 48, "speed_km_per_s": 5.4, "lifetime_ps": 4.0, "percent_of_heat": 2.5}, {"branch": 1, "at": "q = (0, 0, 1/7)", "equivalent_wavevectors": 2, "frequency_cm-1": 18, "speed_km_per_s": 3.1, "lifetime_ps": 16, "percent_of_heat": 2.5}, {"branch": 2, "at": "q = (1/7, 0, −1/7)", "equivalent_wavevectors": 2, "frequency_cm-1": 33, "speed_km_per_s": 4.1, "lifetime_ps": 6.1, "percent_of_heat": 2.0}, {"branch": 2, "at": "q = (0, 0, 1/7)", "equivalent_wavevectors": 2, "frequency_cm-1": 20, "speed_km_per_s": 3.2, "lifetime_ps": 12, "percent_of_heat": 1.9}, {"branch": 3, "at": "q = (0, 0, 1/7)", "equivalent_wavevectors": 2, "frequency_cm-1": 34, "speed_km_per_s": 5.3, "lifetime_ps": 3.3, "percent_of_heat": 1.4}, {"branch": 4, "at": "q = (−1/7, 1/7, 1/7)", "equivalent_wavevectors": 2, "frequency_cm-1": 70, "speed_km_per_s": 5.2, "lifetime_ps": 2.1, "percent_of_heat": 1.0}, {"branch": 2, "at": "q = (0, 1/7, −1/7)", "equivalent_wavevectors": 2, "frequency_cm-1": 33, "speed_km_per_s": 3.7, "lifetime_ps": 3.8, "percent_of_heat": 1.0}], "heat_capacity_weighted_anharmonic_linewidth_percent_of_frequency": 6.4, "that_linewidth_without_four_phonon_scattering_percent": 4.2, "cubic_forces_at_classical_thermal_displacements_percent_of_harmonic": 20, "four_phonon_percent_of_heat_carrying_phonons_scattering": 22, "tunnelling_percent_of_conductivity": 48}, "ground_state": {"method": "r²SCAN", "program": "dft", "energy_above_hull_meV_per_atom": 0, "magnetic_order": "none"}, "notes_on_the_results": {"notes": ["The direction of the lowest principal value lies 33° from the normal to a and b.", "The conductivity would be 21% higher without four-phonon scattering, and unchanged in the relaxation-time approximation.", "Our own correction for the longest sound waves, which phono3py's mesh samples poorly, gives 5% of the conductivity.", "The grains' walls are taken to scatter every phonon. The conductivity in grains includes 0.69 W/(m K) of tunnelling, which was calculated again with the walls' scattering added to the modes' widths. The values by axis within one grain include tunnelling.", "Tunnelling isn't calculated again for the mean values without four-phonon scattering and with one isotope of each element, but is held at 0.69 W/(m K).", "By the fitted force constants, the lowest optical mode at Γ is 30 cm⁻¹, with 92% of its kinetic energy on K (58% on K2 and 33% on K1); and the lowest mode of the waves that double the cell, at q = (1/2, 1/2, 0), is 23 cm⁻¹, with 85% of its kinetic energy on K (47% on K2 and 38% on K1). Under 40 cm⁻¹ the fit can be off by tens of cm⁻¹, and can hide a weak instability. A mode can be low because its atoms are heavy, so these shares needn't show which atom is held most loosely.", "At 600 K its phonons are strongly damped. Heat then also shifts their frequencies, which is left out, and can change the value by a third or more.", "A separate calculation of its harmonic spectrum, by frozen waves, found no imaginary mode at its own wavevectors."]}, "run_times": {"this_property": ["Drawing of randomly displaced supercells: 3 s on 4 vCPUs (AMD EPYC).", "r²SCAN single point, 114 runs: from 8 s (110 atoms, 2 k-points) to 34 s (110 atoms, 2×2×2 k-mesh) on 16 vCPUs (AMD EPYC), summing to 26 min.", "r²SCAN single point, 32 runs (66 atoms, 4 k-points): 13 to 24 s each on 4 vCPUs (AMD EPYC), summing to 7.8 min.", "r²SCAN DFPT permittivity and Born charges with their ground state (22 atoms, 40 k-points, further k-points of its own for the field's response): 24 s on 16 vCPUs (AMD EPYC).", "phono3py and FourPhonon, phonon Boltzmann transport with three-phonon scattering and randomly sampled four-phonon processes, after a fit of force constants to given forces (22 atoms, 343 three-phonon q-points): 18 min on 16 vCPUs (AMD EPYC).", "Together these used 12 vCPU-hours."]}}